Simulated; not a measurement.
{"formula": "InBr", "space_group": "Cmcm", "property": "an insulator's onset of absorption, refractive index and limiting solar efficiency", "method": {"name": "an absorption spectrum, starting from the crystal as relaxed in r²SCAN+rVV10", "program": "dft", "settings": {"gap": "own", "wavelength": 589, "thickness": 500}, "run_in": "r²SCAN+rVV10", "by_quantity": ["optical gap: r²SCAN+rVV10 with independent particles and r²SCAN+rVV10's gap, where absorption reaches 1 per μm; by direct transitions alone, 0.48 eV above the indirect gap", "birefringence: r²SCAN+rVV10 with independent particles and r²SCAN+rVV10's gap, at long wavelengths; in size", "electronic permittivity: r²SCAN+rVV10 with independent particles and r²SCAN+rVV10's gap; a mean over directions", "refractive index: r²SCAN+rVV10 with independent particles and r²SCAN+rVV10's gap, at long wavelengths; a mean over directions"], "in_general": "Direct transitions are summed as independent particles, usually on r²SCAN's bands, and all are moved by one shift, to the chosen method's least direct gap. Excitons, local fields, phonons and spin–orbit coupling are left out. Abbe numbers are typically a quarter too high, and absorption near the edge is often only half the measured. The DFT code gives the shifted dielectric function and the gap's transitions, from few k-points, since it interpolates by k·p theory. Our own scripts work out the absorption, indices, Kane energy and a film's limiting efficiency under NREL's ASTM G173 spectrum."}, "values": {"photon_energy_at_which_absorption_reaches_1_per_μm_in_eV": "1.46 (by direct transitions alone, 0.48 eV above the indirect gap)", "height_of_the_onset_of_absorption_above_the_band_gap_in_eV": 0.48, "Kane_energy_of_the_transition_across_the_least_direct_gap_in_eV": 2.91, "spread_of_the_onset_of_absorption_between_polarisations_in_eV": 0.75, "absorption_coefficient_at_589_nm_in_per_μm": 5.06, "limiting_solar_efficiency_of_a_film_500_nm_thick_in_%": 18.9, "refractive_index_at_589_nm": 3.28, "refractive_index_at_589_nm_if_that_lies_below_the_direct_gap": null, "long-wave_refractive_index_by_independent_particles": 2.79, "electronic_permittivity_by_independent_particles": 7.8, "birefringence_at_589_nm": 0.47, "birefringence_at_589_nm_if_that_lies_below_the_direct_gap": null, "long-wave_birefringence_by_independent_particles": 0.346, "Abbe_number": null}, "structure": {"cell": {"a": 4.515, "b": 12.204, "c": 4.516}, "sites": [["In", "4c", 0, 0.1041, 0.25], ["Br", "4c", 0, 0.3482, 0.25]], "relaxed_in": "r²SCAN+rVV10", "starting_structure": "a measured one from the Crystallography Open Database"}, "notes_on_the_results": {"notes": ["Optical spectrum by independent particles, in the DFT code with r²SCAN+rVV10, without excitons, local fields, phonons or spin–orbit coupling. The least direct gap is the same as in r²SCAN+rVV10, 1.42 eV. The band gap in r²SCAN+rVV10 is 0.99 eV, and without phonons nothing is absorbed between the two.", "The transition across r²SCAN+rVV10's least direct gap, at a point near k = (0, 0.99, 0.32), is allowed: its Kane energy 2|p|²/m is 2.91 eV, as a mean over polarisations (0.00 along a, 0.00 along b and 8.7 along c).", "Averaged over polarisations, absorption reaches 1 per μm (10⁴ cm⁻¹) at 1.46 eV, which is 0.48 eV above the band gap of 0.99 eV, and 10 per μm at 2.40 eV. At 589 nm (2.10 eV) it is 5.1 per μm.", "Some polarisation reaches 1 per μm at 1.42 eV, and at 2.17 eV all of them do, a spread of 0.75 eV. By axis, it is first reached at 2.17 eV along a, 1.55 eV along b and 1.42 eV along c.", "Up to 8 eV, the mean ε₂ has peaks of 13 at 3.2 eV and 10 at 4.9 eV.", "With the ions held, the mean permittivity is 7.80 in the static limit, for a long-wave index of 2.79 and a birefringence of 0.346. At 589 nm the mean refractive index is 3.28 (3.03 along a, 3.29 along b and 3.50 along c), with a birefringence of 0.470. That photon's energy lies above the direct gap, so the index there is the real part of a complex one, and can change fast with the wavelength. The mean index rises by 0.5226 from 656 to 486 nm, for an Abbe number of 4.4, which doesn't count, since the crystal absorbs at or near those wavelengths.", "Sunlight (AM1.5G) offers 49.0 mA/cm² above the band gap of 0.99 eV, of which a film 500 nm thick on a mirror, with no reflection at its front, absorbs 29.9 by direct transitions. With only the radiative loss of a perfect absorber with that gap, the film's efficiency would be 18.9%."]}, "run_times": {"this_calculation": ["r²SCAN+rVV10 single point with independent-particle optics, 2 runs (4 atoms, 144 k-points): 15 s (1 k-point for the optics, 8 empty bands) and 32 s (23 empty bands) on 4 vCPUs."]}}